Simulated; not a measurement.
{"formula": "NaVTeO5", "space_group": "P2_1/c", "property": "large polarons", "method": {"name": "r²SCAN, by Fröhlich's model and Feynman's solution of it, from the band masses, the Born charges and the vibrations at Γ", "program": "dft", "known_error": "In our tests on six simple semiconductors and halides, the electrons' coupling lay within 20% of the value that follows from measurements in five (listed by Devreese, arXiv:cond-mat/0004497) and was half of it in CuCl (whose measured phonon we took from memory), and holes, edges of d or f bands and compounds of Pb, Bi or Po weren't tested."}, "notes": ["Spin–orbit coupling is left out. Where an edge is made of the levels of Te, other than s levels, it can change that carrier's mass severalfold, and the other values change with the mass.", "Masses are in electron masses, at the polar phonons' energy from each band edge, and α is the Fröhlich coupling. The model leaves out short-range forces, which can trap a carrier whatever its α.", "Here k is in the reciprocal vectors of the cell that is given.", "The remaining notes are on the crystal's structure and ground state.", "In a chromate or an alkali metal's vanadate, the gap in r²SCAN can be too wide, as four were by 15 to 23% in our tests."], "structure": {"cell": {"a": 5.823, "b": 11.458, "c": 6.817, "beta": 103.19}, "sites": [["Na", "4e", 0.1758, 0.2143, 0.1804], ["V", "4e", 0.3289, 0.6228, 0.5878], ["Te", "4e", 0.2409, 0.5617, 0.0956], ["O", "4e", 0.124, 0.0913, 0.5198], ["O", "4e", 0.1405, 0.71, 0.6661], ["O", "4e", 0.1653, 0.5561, 0.3561], ["O", "4e", 0.4362, 0.5154, 0.7735], ["O", "4e", 0.4527, 0.2004, 0.9579]], "relaxed_in": "r²SCAN", "starting_structure": "a measured one from the Crystallography Open Database"}, "values": {"electron_frohlich_coupling": 6.22, "electron_polaron_binding_meV": null, "electron_polaron_mass_m_e": null, "hole_frohlich_coupling": 5.77, "hole_polaron_binding_meV": null, "hole_polaron_mass_m_e": null, "mean_longitudinal_polar_phonon_meV": 55}, "ground_state": {"method": "r²SCAN", "program": "dft", "energy_above_hull_meV_per_atom": 0, "magnetic_order": "none"}, "notes_on_the_results": {"notes": ["ε∞ is 3.89 and ε₀ is 12.6, and 1/ε∞ − 1/ε₀, as a mean over directions, is 0.177. The longitudinal polar modes that screen most lie between 24 and 115 meV. One mean stands for them only roughly.", "Electrons, at the zone-boundary point k = (0, 0, 0.5): the conductivity mass is 3.9, and α uses ⟨√m⟩² = 4.2, over 2 bands. Summed over the polar modes, α is 6.22, and with a mean phonon of 53 meV the length √(ħ/2mω) is 4.1 Å. The polaron is bound by 373 meV, and its mass is 43. With the band's anisotropy, the coupling adds to the polaron's mass, to first order, as α = 7.75 would in a round band. The bands' mixing, which is left out, would make the polaron heavier. By direction and band, the masses run from about 1.2 to 14 or more, so one mass stands for them only roughly. The polaron's binding and mass count as no value, since so strongly coupled a carrier may well trap itself and hop, which a large polaron's model doesn't describe.", "Holes, at a point near k = (0.02, 0, 0.38): the conductivity mass is 3.4, and α uses ⟨√m⟩² = 3.9. Summed over the polar modes, α is 5.77, and with a mean phonon of 54 meV the length √(ħ/2mω) is 4.3 Å. The polaron is bound by 349 meV, and its mass is 24. With the band's anisotropy, the coupling adds to the polaron's mass, to first order, as α = 6.53 would in a round band. By direction and band, the masses run from about 2.0 to 7.4 or more, so one mass stands for them only roughly. The polaron's binding and mass count as no value, since so strongly coupled a carrier may well trap itself and hop, which a large polaron's model doesn't describe.", "Each band within 0.12 eV of an edge is calculated out to 0.4 Å⁻¹ from it, and interpolated smoothly between the calculated directions. The conductivity mass is from the carriers' mean squared speed in those bands, by Boltzmann's weights. Their kT is set to two fifths of the phonons' energy, so that a parabolic band's current would be carried at that energy.", "For the coupling and the range of masses, a band is taken as a parabola in each direction, which understates α and the polaron's mass where it flattens further out. Where it doesn't reach the phonons' energy, the parabola is fitted where it comes nearest to that, and is rough. In the coupling, a split-off band counts by its Boltzmann factor at 300 K, or is left out if it's over 0.04 eV away and flat in some direction. A polaron's mass is the conductivity mass times the factor that Feynman's whole solution gives for the ellipsoid that best fits its band."]}, "run_times": {"this_property": ["r²SCAN DFPT Γ-point phonons, permittivity and Born charges with their ground state (32 atoms, 24 k-points, further k-points of its own for the field's response): 67 s on 16 vCPUs (AMD EPYC).", "r²SCAN single point with band energies, 2 runs (32 atoms, 24 k-points): 31 s (bands at 197 k-points) and 42 s (bands at 105 k-points) on 16 vCPUs (Intel Xeon).", "r²SCAN single point with band energies (32 atoms, 24 k-points, bands at 1 k-point): 21 s on 4 vCPUs (Intel Xeon).", "Together these used 39 vCPU-minutes."]}}